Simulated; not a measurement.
{"formula": "Li2Pb2WO6", "space_group": "P-3", "property": "refractive index and optical absorption", "method": {"name": "r²SCAN+rVV10 by independent particles, moved to HSE06's gap, without excitons, local fields, phonons or spin–orbit coupling", "program": "dft", "known_error": "In our tests on 54 crystals with direct gaps over 1.2 eV, it missed the refractive index measured below the gap by 3% on average, while Abbe numbers were about a quarter too high, and absorption near the edge was often only half the measured."}, "notes": ["Local fields would lower the index and the absorption most for light polarised perpendicular to its layers. In our tests on four layered semiconductors, that index less the one within the layers was 0.2 to 0.6 too high, so a large birefringence may be half the real one, and a small one many times too small or of the wrong sign. If p, d or f levels of Pb and W form a band edge, spin–orbit coupling mixes them, which can brighten a weak or forbidden transition, though not one that parity forbids, and can shrink the spread between polarisations.", "The onsets share the error of HSE06's gap. In our tests on 25 oxides of early transition metals to which it gave 2 to 4 eV, HSE06 missed the measured gap, mostly an edge of absorption, by 0.4 eV on average, and was usually too wide.", "Coordinates of k are in the reciprocal axes of the conventional cell.", "The remaining notes are on the crystal's structure and ground state.", "The gap in r²SCAN+rVV10 is typically 20 to 30% too narrow, by our tests."], "caution": "Some of these results are doubtful; see the notes after them.", "values": {"refractive_index_at_long_wavelengths": 2.21, "electronic_permittivity": 4.88, "refractive_index_at_589_nm": 2.32, "refractive_index_at_589_nm_by_polarisation": {"across c": 2.3, "along c": 2.34}, "birefringence_at_long_wavelengths": 0.034, "birefringence_at_589_nm": 0.033, "abbe_number": 15, "onset_of_direct_absorption_at_1_per_μm_eV": 3.79, "onset_above_band_gap_eV": 0.92, "onset_of_direct_absorption_at_10_per_μm_eV": 4.09, "direct_absorption_at_589_nm_per_μm": 0, "efficiency_of_an_ideal_solar_cell_0.5_μm_thick_by_direct_absorption_percent": 0.2}, "structure": {"cell": {"a": 5.158, "c": 7.054}, "sites": [["Li", "2d", "1/3", "2/3", 0.0731], ["Pb", "2d", "1/3", "2/3", 0.6561], ["W", "1a", 0, 0, 0], ["O", "6g", 0.0141, 0.3135, 0.8459]], "relaxed_in": "r²SCAN+rVV10", "starting_structure": "a calculated one from the Alexandria database"}, "ground_state": {"method": "r²SCAN+rVV10", "program": "dft", "energy_above_hull_meV_per_atom": 91, "magnetic_order": "none"}, "notes_on_the_results": {"notes": ["Every transition is moved up by 0.86 eV, which makes the least direct gap 3.79 eV, as in HSE06. The band gap in HSE06 is 2.87 eV, and without phonons nothing is absorbed between the two.", "The transition across r²SCAN+rVV10's least direct gap, at a point near k = (0.31, 0.3, 0.1), is weak: its Kane energy 2|p|²/m is 0.44 eV, as a mean over polarisations (0.66 across c and 0.01 along c). The first transition at that point whose mean Kane energy is 1 eV or more lies 0.68 eV higher.", "Some polarisation reaches 1 per μm at 3.79 eV, and at 3.87 eV all of them do, a spread of 0.09 eV. By axis, it is first reached at 3.79 eV across c and 3.87 eV along c.", "Up to 11 eV, the mean ε₂, smoothed by 0.1 eV, has a peak of 9.4 at 5.5 eV.", "Sunlight (AM1.5G) offers 2.6 mA/cm² above the band gap of 2.87 eV, of which a film 500 nm thick on a mirror, with no reflection at its front, absorbs 0.1 by direct transitions. With only the radiative loss of a perfect absorber with that gap, a film's efficiency would be 0.2%. With so indirect a gap a real film also absorbs with a phonon's help, as silicon does, and could be far more efficient.", "Spin–orbit coupling, which is left out, narrows the least direct gap by 0.13 eV, and may move the onsets by as much."]}, "run_times": {"this_property": ["HSE06 single point with band energies (11 atoms, 72 k-points, bands at 2 k-points): 24 s on 16 vCPUs (Intel Xeon).", "r²SCAN+rVV10 single point with independent-particle optics (11 atoms, 150 k-points, 75-point k-mesh for the optics, 82 bands, k·p interpolation between the k-points): 39 s on 4 vCPUs (Intel Xeon).", "r²SCAN+rVV10 single point with independent-particle optics (11 atoms, 150 k-points, 1 k-point for the optics, 24 empty bands): 36 s on 4 vCPUs (Intel Xeon).", "Together these used 11 vCPU-minutes."]}}